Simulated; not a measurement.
{"material": "Pt3Ag", "space_group": "Pm-3m (221)", "method": "Plane-wave PAW DFT in our DFT code, on a perfect, fully ordered crystal, which may really be disordered, or stable only at another pressure or temperature. The main method, r²SCAN, relaxed it at 0 K within its space group, and searched its primitive cell for a lower electronic or magnetic state. Its Fermi surface is in r²SCAN, PBEsol, LAK (the meta-GGA of Lebeda, Aschebrock and Kümmel), HSE06 and r²SCAN with spin–orbit coupling, all from that structure and any moments, with no further search. Spin–orbit coupling is left out unless it's named. The interpolated bands were cut into sheets at a row of energies, for a thermal mean at 295 K, and Chambers's formula was summed over the electrons' semiclassical orbits on them, without magnetic breakdown. Except in any section on phonons, the scattering isn't calculated. Every state is assumed to have either the same mean free path λ or the same relaxation time, whose size then cancels from the weak-field Hall coefficient. In r²SCAN, PBEsol, LAK, HSE06 and r²SCAN with spin–orbit coupling the sheets are the program's coarser ones, since the run with the usual ones failed. The Hall tensors for assumed scattering in r²SCAN, PBEsol, LAK, HSE06 and r²SCAN with spin–orbit coupling, at 295 K, and any bands' parts of them, come instead from further runs, in which our own code summed the weak-field limit of Chambers's formula over the sheets' triangles, with no orbits. Those sheets were cut at the usual accuracy, though in r²SCAN, PBEsol, LAK and HSE06 without the program's optional refinement.", "definitions": "The Hall tensor R is that of E = (R B) × J, and is negative for electrons. Its mean is a third of its trace. The Hall density is 1/|eR|, from that mean, and counts the carriers only for a single round pocket. ρλ is the resistivity times an equal path, and its mean is that of the mean conductivity. The Hall mobility is the size of the mean R over the mean resistivity, so in an anisotropic metal it mixes directions. It's left out where the anisotropy is extreme, or puts it above the mobility for every choice of axes. The ballistic conductance is per area of the named plane. x lies along a, y in the plane of a and b, and z at right angles to both.", "tests": "Our tests, as shares of a Hall tensor's largest component (or of 0.5e-10 m³/C, if that is more), for assumed scattering: in the main method, finer meshes and sheets moved about 4,000 metals' tensors at 0 K by a median 0.3%, about one in 100 by over 10%, and the worst by 56%. Our own sum over the triangles stands in for the orbits where the usual sheets failed, where ρλ differs over tenfold between directions, or where the tensors at 0 and 295 K lie very far apart. In PBEsol, VASP with BoltzTraP2 repeated 131 cells of up to 8 atoms within a median 2.5% for equal paths and 5% for equal times, though a tenth were over about 20% off, and the worst 73%. The finer settings moved the mean transverse magnetoresistance at 100 T nm by a median 0.3% of itself and up to 20%, where it's over 0.001%. HSE06's k-mesh is twice as coarse as the others', and neither it nor the phonons' meshes were tested.", "lab_check": "Our Hall coefficients missed their lab check, which was fixed beforehand for equal paths. In 15 nonmagnetic compounds at room temperature, two of them silicides and none an aluminide, the main method's differed from the measured ones by a median 59%, with one sign wrong, and 5 of 14 elements' signs were wrong too. For equal times the compounds' differed by 57%, with no sign wrong. With the phonons' own scattering they differed by 39%, with no sign wrong, in the 14 that gave a value. Most of the measurements are of films or were read off figures, and three doubtful ones were left out. Other studies of three of our worst misses, which we looked for only afterwards, differ from those used by up to tenfold and lie nearer to ours, so these figures may overstate our errors up to twofold.", "series": ["Crystals in Pm-3m with 3 Pt and 1 X in the primitive cell: Hall coefficients"], "with_the_phonons'_scattering": {"method": "The linearised Boltzmann equation was solved at 295 K, at each functional's own 0 K lattice and without spin–orbit coupling, with harmonic phonons and their couplings from density-functional perturbation theory. It leaves out thermal expansion, anharmonicity, defects and all other scattering. The mean free path is ρλ over the resistivity, averaged over three axes.", "by_method": {"r²SCAN": {"Hall_coefficient_1e-10_m3_C": -1.89, "resistivity_uohm_cm": 9.1, "mean_free_path_nm": 7.66, "Hall_mobility_cm2_V_s": 21.0, "cell_lengths_A": [3.969, 3.969, 3.969]}, "PBEsol": {"Hall_coefficient_1e-10_m3_C": -1.34, "resistivity_uohm_cm": 7.59, "mean_free_path_nm": 8.86, "Hall_mobility_cm2_V_s": 18.0, "cell_lengths_A": [3.94, 3.94, 3.94]}, "RPBE": {"Hall_coefficient_1e-10_m3_C": -1.77, "resistivity_uohm_cm": 9.9, "mean_free_path_nm": 7.14, "Hall_mobility_cm2_V_s": 18.0, "cell_lengths_A": [4.028, 4.028, 4.028]}}, "the_resistivity's_lab_check": "This method missed its lab check. At room temperature the main method differed from the measured phonon-limited resistivities of 10 compounds by a factor of 1.6 on average (7 too low). Studies of one compound can differ by 70%. It differed from 16 less certain values, most of which include defects' resistance, by a factor of 1.9 on average (15 too low)."}, "Hall_coefficient_at_295_K_for_assumed_scattering_1e-10_m3_C": {"r²SCAN": {"equal_mean_free_paths": -0.81, "equal_relaxation_times": -1.83}, "PBEsol": {"equal_mean_free_paths": -0.658, "equal_relaxation_times": -1.33}, "LAK": {"equal_mean_free_paths": -0.812, "equal_relaxation_times": -2.07}, "HSE06": {"equal_mean_free_paths": -1.13, "equal_relaxation_times": -1.7}, "r²SCAN with spin–orbit coupling": {"equal_mean_free_paths": -0.39, "equal_relaxation_times": -0.644}}, "its_mean_for_equal_paths": {"sign": "All 5 methods with a value have it negative, though they share that assumption.", "range_across_methods_1e-10_m3_C": 0.74, "as_percent_of_their_mean_size": 97.0}, "from_that_mean": {"r²SCAN": {"sign": "as of electrons", "Hall_density_1e22_per_cm3": 7.7, "Hall_density_per_atom": 1.2, "Hall_mobility_for_each_nm_of_path_cm2_V_s": 1.16}, "PBEsol": {"sign": "as of electrons", "Hall_density_1e22_per_cm3": 9.48, "Hall_density_per_atom": 1.48, "Hall_mobility_for_each_nm_of_path_cm2_V_s": 0.961}, "LAK": {"sign": "as of electrons", "Hall_density_1e22_per_cm3": 7.69, "Hall_density_per_atom": 1.2, "Hall_mobility_for_each_nm_of_path_cm2_V_s": 1.14}, "HSE06": {"sign": "as of electrons", "Hall_density_1e22_per_cm3": 5.54, "Hall_density_per_atom": 0.866, "Hall_mobility_for_each_nm_of_path_cm2_V_s": 1.55}, "r²SCAN with spin–orbit coupling": {"sign": "as of electrons", "Hall_density_1e22_per_cm3": 16.0, "Hall_density_per_atom": 2.5, "Hall_mobility_for_each_nm_of_path_cm2_V_s": 0.516}}, "by_band_in_r²SCAN_for_equal_paths": {"about": "The bands near the Fermi level, upwards in energy, but for those with next to no part. Two that a screw axis sticks together on a face of the zone count as one.", "bands": [{"percent_of_the_conductivity": 2.1, "part_of_the_mean_Hall_coefficient_1e-10_m3_C": 0.128}, {"percent_of_the_conductivity": 3.1, "part_of_the_mean_Hall_coefficient_1e-10_m3_C": 0.165}, {"percent_of_the_conductivity": 10.7, "part_of_the_mean_Hall_coefficient_1e-10_m3_C": 0.331}, {"percent_of_the_conductivity": 62.1, "part_of_the_mean_Hall_coefficient_1e-10_m3_C": -0.038}, {"percent_of_the_conductivity": 22.0, "part_of_the_mean_Hall_coefficient_1e-10_m3_C": -1.4}]}, "magnetoresistance": {"about": "The rise of the resistivity in a field, in % and to no finer than 0.001, for equal paths. It depends only on the field times the path. A mean is over fields and currents along x, y and z. These values have no lab check.", "transverse_mean": {"r²SCAN": {"100 T nm": 2.5, "1000 T nm": 54.0}, "PBEsol": {"100 T nm": 2.7, "1000 T nm": 55.0}, "LAK": {"100 T nm": 2.4, "1000 T nm": 53.0}, "HSE06": {"100 T nm": 2.5, "1000 T nm": 54.0}, "r²SCAN with spin–orbit coupling": {"100 T nm": 2.0, "1000 T nm": 48.0}}, "longitudinal_mean": {"r²SCAN": {"100 T nm": 1.2, "1000 T nm": 20.0}, "PBEsol": {"100 T nm": 1.2, "1000 T nm": 20.0}, "LAK": {"100 T nm": 1.0, "1000 T nm": 19.0}, "HSE06": {"100 T nm": 1.1, "1000 T nm": 19.0}, "r²SCAN with spin–orbit coupling": {"100 T nm": 0.89, "1000 T nm": 19.0}}}, "Fermi_surface": {"r²SCAN": {"rho_lambda_1e-16_ohm_m2": 6.98, "mean_speed_1e5_m_s": 6.09, "ballistic_conductance_1e15_S_m2": {"(001)": 1.07, "(110)": 1.07, "(111)": 1.04}}, "PBEsol": {"rho_lambda_1e-16_ohm_m2": 6.85, "mean_speed_1e5_m_s": 5.79, "ballistic_conductance_1e15_S_m2": {"(001)": 1.09, "(110)": 1.09, "(111)": 1.06}}, "LAK": {"rho_lambda_1e-16_ohm_m2": 7.12, "mean_speed_1e5_m_s": 6.12, "ballistic_conductance_1e15_S_m2": {"(001)": 1.05, "(110)": 1.05, "(111)": 1.03}}, "HSE06": {"rho_lambda_1e-16_ohm_m2": 7.24, "mean_speed_1e5_m_s": 7.52, "ballistic_conductance_1e15_S_m2": {"(001)": 1.03, "(110)": 1.03, "(111)": 1.01}}, "r²SCAN with spin–orbit coupling": {"rho_lambda_1e-16_ohm_m2": 7.56, "mean_speed_1e5_m_s": 4.67, "ballistic_conductance_1e15_S_m2": {"(001)": 0.985, "(110)": 0.987, "(111)": 0.972}}}, "at_0_K": {"Hall_coefficient_1e-10_m3_C": {"r²SCAN": {"equal_mean_free_paths": -0.832, "equal_relaxation_times": -1.81}}, "largest_change_of_a_component_with_finer_meshes_and_sheets_in_r²SCAN": {"equal_mean_free_paths": {"1e-10_m3_C": 0.008, "percent_of_the_largest_component": 1.0}, "equal_relaxation_times": {"1e-10_m3_C": 0.001, "percent_of_the_largest_component": 0.1}}}, "copper_calculated_likewise": {"Hall_coefficient_at_295_K_1e-10_m3_C": {"with_the_phonons'_scattering": {"r²SCAN": -0.399, "PBEsol": -0.389, "RPBE": -0.477}, "equal_mean_free_paths": {"r²SCAN": -0.357, "PBEsol": -0.358, "LAK": -0.35, "HSE06": -0.375}, "equal_relaxation_times": {"r²SCAN": -0.452, "PBEsol": -0.453, "LAK": -0.444, "HSE06": -0.472}}, "transverse_magnetoresistance_at_100_T_nm_percent": {"r²SCAN": 0.027, "PBEsol": 0.027, "LAK": 0.027, "HSE06": 0.028}}, "structure_in_r²SCAN": {"conventional_cell": {"lengths_A": [3.9686, 3.9686, 3.9686], "angles_deg": [90.0, 90.0, 90.0]}, "primitive_vectors_A": [[3.9686, 0.0, 0.0], [0.0, 3.9686, 0.0], [0.0, 0.0, 3.9686]], "fractional_sites": [["Pt", 0.0, 0.5, 0.5], ["Pt", 0.5, 0.0, 0.5], ["Pt", 0.5, 0.5, 0.0], ["Ag", 0.0, 0.0, 0.0]]}, "run_times": ["r²SCAN relaxation of the crystal, with a search for lower electronic states, in our DFT code (4 atoms): 56 s on 32 vCPUs (AMD EPYC).", "r²SCAN Fermi sheets at 295 K, with their orbits in a magnetic field, in our DFT code, in which at least one calculation stopped for want of memory: 42 s on 16 vCPUs (Intel Xeon).", "r²SCAN Fermi sheets at 295 K, with their orbits in a magnetic field, in our DFT code (4 atoms): 171 s on 16 vCPUs (AMD EPYC 9755).", "r²SCAN Fermi sheets at 0 K, with their orbits in a magnetic field, in our DFT code, 2 runs (4 atoms): 31 to 65 s each on 16 vCPUs (AMD EPYC, Intel Xeon).", "PBEsol Fermi sheets at 295 K, with their orbits in a magnetic field, in our DFT code, in which at least one calculation stopped for want of memory: 14 s on 16 vCPUs (AMD EPYC).", "PBEsol Fermi sheets at 295 K, with their orbits in a magnetic field, in our DFT code (4 atoms): 84 s on 16 vCPUs (Intel Xeon).", "LAK Fermi sheets at 295 K, with their orbits in a magnetic field, in our DFT code, in which at least one calculation stopped for want of memory: 34 s on 16 vCPUs (AMD EPYC 9755).", "LAK Fermi sheets at 295 K, with their orbits in a magnetic field, in our DFT code (4 atoms): 74 s on 16 vCPUs (Intel Xeon).", "HSE06 Fermi sheets at 295 K, with their orbits in a magnetic field, in our DFT code, in which at least one calculation stopped for want of memory: 18 s on 16 vCPUs (AMD EPYC).", "HSE06 Fermi sheets at 295 K, with their orbits in a magnetic field, in our DFT code (4 atoms): 61 s on 16 vCPUs (Intel Xeon).", "r²SCAN with spin–orbit coupling Fermi sheets at 295 K, with their orbits in a magnetic field, in our DFT code, in which at least one calculation stopped for want of memory: 79 s on 16 vCPUs (Intel Xeon).", "r²SCAN with spin–orbit coupling Fermi sheets at 295 K, with their orbits in a magnetic field, in our DFT code (4 atoms): 54 s on 16 vCPUs (Intel Xeon).", "r²SCAN phonons and their Hall coefficient, in our DFT code (4 atoms): 680 s on 32 vCPUs (AMD EPYC).", "PBEsol relaxation of the crystal, with a search for lower electronic states, in our DFT code (4 atoms): 66 s on 32 vCPUs (Intel Xeon).", "PBEsol phonons and their Hall coefficient, in our DFT code (4 atoms): 527 s on 32 vCPUs (AMD EPYC).", "RPBE relaxation of the crystal, with a search for lower electronic states, in our DFT code (4 atoms): 25 s on 32 vCPUs (AMD EPYC).", "RPBE phonons and their Hall coefficient, in our DFT code (4 atoms): 831 s on 32 vCPUs (AMD EPYC).", "r²SCAN Fermi sheets at 295 K, for the sum over their triangles, in our DFT code (4 atoms): 47 s on 16 vCPUs (Intel Xeon).", "PBEsol Fermi sheets at 295 K, for the sum over their triangles, in our DFT code (4 atoms): 95 s on 16 vCPUs (Intel Xeon).", "LAK Fermi sheets at 295 K, for the sum over their triangles, in our DFT code (4 atoms): 33 s on 16 vCPUs (AMD EPYC).", "HSE06 Fermi sheets at 295 K, for the sum over their triangles, in our DFT code (4 atoms): 64 s on 16 vCPUs (Intel Xeon).", "r²SCAN with spin–orbit coupling Fermi sheets at 295 K, for the sum over their triangles, in our DFT code, 2 runs (4 atoms): 28 to 406 s each on 16 vCPUs (AMD EPYC)."]}